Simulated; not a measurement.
{"material": "amorphous Ta₅₀Bi₃₄Ti₁₆ oxide", "nominal_atomic_percent": {"Bi": 11.04, "O": 67.53, "Ta": 16.23, "Ti": 5.19}, "how_its_cells_were_made": "The learned potential PET-MAD-S 1.6 cooled 6 melts of about 101 atoms (starting temperature 4100 to 4500 K) at 91 to 99 K/ps, with its pressure corrected to DFT's, to 45% of their starting temperature, and then to 300 K in a few ps. VASP, in r²SCAN+rVV10 without spin, then relaxed each glass's atoms and volume at 0 K. Springs kept the hot anions from pairing. So fast a quench leaves more disorder than a real glass has, and the composition may really crystallise or unmix.", "cell": "Number 4 of 6. One cell's values scatter about the glass's.", "atoms_in_the_cell": {"Bi": 11, "O": 69, "Ta": 17, "Ti": 5}, "structure": {"method": "A learned potential's quench, last relaxed in r²SCAN+rVV10 by our DFT code.", "cubic_cell_side_angstrom": 11.113, "positions_angstrom": {"Bi": [[9.99, 6.35, 3.1], [6.99, 9.14, 8.57], [3.11, 2.02, 2.97], [10.27, 3.54, 6.6], [8.81, 2.94, 10.89], [1.5, 1.86, 9.94], [6.35, 0.68, 1.35], [10.2, 9.18, 10.81], [2.98, 5.82, 2.09], [3.69, 9.75, 7.07], [7.08, 1.18, 5.57]], "O": [[9.46, 2.51, 8.3], [3.59, 6.42, 8.68], [1.85, 6.44, 3.93], [5.95, 8.55, 3.29], [1.59, 9.86, 0.65], [2.32, 3.98, 2.86], [0.21, 7.67, 2.08], [8.38, 8.0, 0.01], [1.69, 4.12, 5.99], [9.59, 9.73, 8.67], [5.35, 2.37, 9.93], [6.35, 4.96, 7.46], [8.56, 0.75, 10.21], [6.79, 6.43, 4.58], [10.81, 9.43, 4.08], [6.4, 8.6, 6.56], [8.61, 8.28, 3.1], [8.98, 5.18, 7.24], [1.77, 10.77, 3.55], [7.71, 6.21, 2.11], [0.25, 7.34, 10.41], [9.33, 5.26, 9.79], [4.34, 2.4, 1.22], [8.97, 7.75, 5.67], [5.59, 7.5, 0.76], [3.9, 2.75, 5.26], [3.32, 0.79, 7.24], [10.4, 10.26, 1.75], [1.45, 1.97, 1.45], [9.9, 2.43, 1.57], [0.16, 0.27, 9.29], [1.89, 9.29, 8.99], [0.02, 6.03, 5.98], [10.14, 5.24, 1.28], [4.14, 9.83, 5.0], [1.5, 9.93, 6.39], [10.55, 0.07, 6.77], [7.0, 2.9, 1.11], [5.2, 0.32, 3.14], [6.01, 2.28, 7.11], [7.62, 9.94, 1.65], [5.49, 10.92, 8.09], [7.91, 0.21, 7.33], [1.47, 5.05, 0.77], [1.12, 2.5, 7.94], [1.02, 5.49, 8.96], [10.95, 3.49, 3.54], [6.83, 4.63, 10.21], [5.34, 4.72, 2.2], [8.79, 2.44, 5.38], [6.2, 3.78, 4.83], [10.14, 0.71, 3.99], [4.71, 8.94, 9.71], [8.38, 4.04, 3.3], [6.26, 7.02, 9.17], [3.95, 5.47, 5.78], [2.84, 7.65, 10.71], [3.82, 3.29, 7.77], [0.03, 3.41, 10.7], [1.36, 1.54, 5.22], [8.47, 7.33, 8.28], [4.28, 5.17, 11.0], [7.91, 10.1, 4.71], [8.0, 0.98, 2.85], [4.34, 10.06, 1.14], [2.24, 7.36, 6.93], [0.06, 7.97, 7.87], [2.85, 8.6, 2.72], [3.38, 0.32, 9.9]], "Ta": [[5.43, 3.64, 0.25], [7.3, 8.26, 4.96], [3.27, 9.79, 10.71], [9.0, 10.38, 3.08], [4.62, 6.91, 10.19], [1.05, 9.33, 2.43], [6.76, 4.92, 3.4], [2.0, 5.95, 5.68], [9.31, 0.64, 8.48], [0.46, 10.97, 5.06], [4.42, 9.65, 3.19], [11.01, 5.44, 10.64], [2.44, 2.43, 6.53], [7.61, 5.62, 8.73], [5.04, 4.05, 6.38], [7.26, 7.95, 1.5], [1.82, 7.19, 8.88]], "Ti": [[4.87, 1.47, 8.35], [9.84, 6.9, 6.99], [0.36, 9.85, 7.93], [0.56, 3.48, 1.73], [9.45, 2.5, 3.39]]}}, "density": {"method": "The volume that VASP's r²SCAN+rVV10 gave after the learned potential's quench.", "known_error": "It was 4% from the measured density (root mean square) in 45 oxide glasses and dense films.", "g_per_cm3": 8.13}, "thermal_conductivity": {"method": "Calculated by the harmonic theory of Allen and Feldman, in r²SCAN+rVV10 without spin, by our plane-wave PAW DFT code. That relaxed the cell's atoms again at its volume, to 0.003 eV/Å, and found its force constants by perturbation theory, at 500 eV and Γ. They were interpolated to 4×4×4 wavevectors, with the long-ranged forces of the Born charges. A mode's diffusivity sums its couplings to the others by the heat flux, and we gave that sum's delta function a Gaussian's standard deviation of 1 meV, which is four spacings of the lower half of the modes. The modes have Bose–Einstein statistics, and the structure is frozen at every temperature. Anharmonicity, the long free paths of sound waves, any electrons' heat and a film's interfaces are left out.", "known_error": "It usually reads low, and it failed its check on films. For about 55 bulk oxide glasses at room temperature, it gave a median 0.8 of the measured value, and 0.65 to 1.1 for eight in ten. About a quarter of those were measured as diffusivities, which we multiplied by our own heat capacities. For 19 oxide and nitride films the median was 0.8 too, but that range was 0.5 to 1.6, and it predicted the changes between one laboratory's films no better than assuming none. In–Zn and In–Ga–Zn oxides read 0.45 to 0.75, and no oxide of Hf or Zr could be checked. Other temperatures are nearly unchecked, and the cold values can be much lower still, as Si₃N₄'s was at 100 K.", "at_300_k_w_per_m_k": 0.7, "along_x_y_and_z_at_300_k_w_per_m_k": [0.762, 0.654, 0.683], "by_temperature_w_per_m_k": {"100 K": 0.347, "150 K": 0.48, "200 K": 0.578, "250 K": 0.649, "300 K": 0.7, "400 K": 0.763, "500 K": 0.799, "600 K": 0.82}}, "dielectric_response": {"method": "Perturbation theory in r²SCAN+rVV10 by our DFT code, on a shifted 2×2×2 mesh, with the ions' part from the harmonic modes at Γ. One soft mode can dominate that part in a cell.", "known_error": "These weren't themselves checked against measurements. In 356 oxide cells both constants were a median 2% above those of a method in VASP, whose static constant erred by about 25% against measured oxides. That one was 1.6 to 1.8 times too high for five of nine films with much La or Zr, and only 0.4 to 0.6 of the four highest measured constants, those of Nb₂O₅, SrTa₂O₆, LaLuO₃ and a bismuth borate.", "electronic_dielectric_constant": 5.13, "static_dielectric_constant": 30.1, "mean_born_charges_e": {"Bi": 4.59, "O": -2.68, "Ta": 6.43, "Ti": 4.98}}, "run_times": ["r²SCAN+rVV10 relaxation, perturbation theory with a field and Allen–Feldman sums in our DFT code (102 atoms): 637 s on 16 vCPUs (AMD EPYC)."]}